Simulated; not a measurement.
{"material": "amorphous Sc₀.₆Y₀.₄O₀.₉₁N₀.₃₉ on GaN", "family": "amorphous insulators on GaN and silicon carbide", "design": {"channel": "GaN", "host": "Sc", "guest": "Y", "share": 0.4, "nitrogen": 0.3}, "what": "one periodic stack of amorphous Sc₀.₆Y₀.₄O₀.₉₁N₀.₃₉ and GaN(0001), with two interfaces", "formula": "Ga120Sc30Y20H18N142O51", "method": "Quenched from the melt with the learned potential PET-MAD, and partly relaxed in r²SCAN with the channel's inner planes held. The barriers use this stack's line-up, HSE06 edges for the channel, and dielectric-dependent PBE0 edges for the vibrating glass. The channel is two mirrored halves, whose backs are capped with hydrogen and face each other across a gap.", "check_against_measurements": {"summary": "Barriers for holes were compared with 18 photoemission values from three groups, mostly of simple oxides on GaN. A change of insulator within one group's values was 0.63 eV off, against 1.03 eV for predicting no change, but among the metal oxides alone it was hardly better than predicting no change. Barriers for electrons failed the same check (1.6 eV off, no better than no change), and oxynitrides, the interface's own dipole and the other properties are unchecked.", "properties": {"barrier for holes": {"bar": "missed, with an error in a change of 0.63 eV, where 0.5 was allowed and predicting no change gives 1.03", "least_change_taken_as_resolved": "0.65 eV"}}, "failed": {"barrier for electrons": "an error in a change of 1.63 eV, against a bar of 0.50 and 1.60 for predicting no change"}}, "known_limit": "Against 12 measured cases on GaN and SiC, ten of this method's conduction edges were within about 0.8 eV, as often high as low. MgO's was about 3 eV too low, and that of an oxide of Al and Ti 1.5 eV too high. So a change in the barrier for electrons between insulators was no better than predicting none.", "caveats": ["By our own rule, a cell is partly crystallised if its cations' strongest Bragg peak is over half a perfect crystal's. Glassy ones have 0.15 to 0.4 of it, and some lie between.", "The hybrid's gaps of these glasses can miss those of real films by about 2 eV either way. Silica's is 9.9 eV against a measured 8.9 (Afanas'ev and Stesmans, 2000), and MgO's barriers on GaN are 2.3 eV for holes and 0.1 for electrons, against a measured 1.2 and 2.8 (Supardan and colleagues, 2019)."], "quench_ps": 13.8, "partly_crystallised": false, "strongest_bragg_peak_of_the_cations": 0.403, "barriers_ev": {"electrons": 1.713, "holes": -0.852}, "r2scan_gap_at_one_k_point_ev": 0.864, "largest_force_left_ev_angstrom": 0.057, "structure_from_learned_potential": {"lattice_angstrom": [[9.567, 5.524, 0.0], [-9.567, 5.524, 0.0], [0.0, 0.0, 47.62]], "sites_fractional": [["Ga", 0.0005, 0.5029, 0.5888], ["Ga", 0.1668, 0.8366, 0.5893], ["Ga", 0.0002, 0.0027, 0.5887], ["Ga", 0.1657, 0.3348, 0.5891], ["Ga", 0.3318, 0.669, 0.5885], ["Ga", 0.3307, 0.1672, 0.5901], ["Ga", 0.4994, 0.5055, 0.5881], ["Ga", 0.6668, 0.8356, 0.5897], ["Ga", 0.495, 0.9993, 0.5878], ["Ga", 0.6665, 0.3401, 0.5871], ["Ga", 0.8328, 0.6708, 0.5894], ["Ga", 0.8362, 0.1687, 0.5876], ["N", 0.1656, 0.6696, 0.5758], ["N", 0.3309, 0.0017, 0.5752], ["N", 0.1656, 0.1692, 0.5756], ["N", 0.3311, 0.5019, 0.5757], ["N", 0.499, 0.8346, 0.5755], ["N", 0.4974, 0.3361, 0.5757], ["N", 0.6672, 0.6691, 0.5754], ["N", 0.8335, 0.0015, 0.5752], ["N", 0.6661, 0.169, 0.5765], ["N", 0.8355, 0.5052, 0.5756], ["N", 0.0003, 0.8358, 0.5761], ["N", 0.0008, 0.3372, 0.5755], ["Ga", 0.1667, 0.6673, 0.5346], ["Ga", 0.3327, 0.0002, 0.5344], ["Ga", 0.1667, 0.167, 0.5347], ["Ga", 0.3329, 0.5001, 0.5345], ["Ga", 0.5003, 0.8333, 0.5345], ["Ga", 0.499, 0.3334, 0.5345], ["Ga", 0.6671, 0.6672, 0.5345], ["Ga", 0.8334, 0.9997, 0.5344], ["Ga", 0.6666, 0.1667, 0.5346], ["Ga", 0.8342, 0.5013, 0.5344], ["Ga", 0.0002, 0.8337, 0.5348], ["Ga", 0.0007, 0.3341, 0.5344], ["N", 0.0, 0.5, 0.5212], ["N", 0.1667, 0.8333, 0.5212], ["N", 0.0, 0.0, 0.5212], ["N", 0.1667, 0.3333, 0.5212], ["N", 0.3333, 0.6667, 0.5212], ["N", 0.3333, 0.1667, 0.5212], ["N", 0.5, 0.5, 0.5212], ["N", 0.6667, 0.8333, 0.5212], ["N", 0.5, 0.0, 0.5212], ["N", 0.6667, 0.3333, 0.5212], ["N", 0.8333, 0.6667, 0.5212], ["N", 0.8333, 0.1667, 0.5212], ["Ga", 0.0, 0.5, 0.4801], ["Ga", 0.1667, 0.8333, 0.4801], ["Ga", 0.0, 0.0, 0.4801], ["Ga", 0.1667, 0.3333, 0.4801], ["Ga", 0.3333, 0.6667, 0.4801], ["Ga", 0.3333, 0.1667, 0.4801], ["Ga", 0.5, 0.5, 0.4801], ["Ga", 0.6667, 0.8333, 0.4801], ["Ga", 0.5, 0.0, 0.4801], ["Ga", 0.6667, 0.3333, 0.4801], ["Ga", 0.8333, 0.6667, 0.4801], ["Ga", 0.8333, 0.1667, 0.4801], ["N", 0.1667, 0.6667, 0.4667], ["N", 0.3333, 1.0, 0.4667], ["N", 0.1667, 0.1667, 0.4667], ["N", 0.3333, 0.5, 0.4667], ["N", 0.5, 0.8333, 0.4667], ["N", 0.5, 0.3333, 0.4667], ["N", 0.6667, 0.6667, 0.4667], ["N", 0.8333, 1.0, 0.4667], ["N", 0.6667, 0.1667, 0.4667], ["N", 0.8333, 0.5, 0.4667], ["N", 0.0, 0.8333, 0.4667], ["N", 1.0, 0.3333, 0.4667], ["Ga", 0.1667, 0.6667, 0.4256], ["Ga", 0.3333, 1.0, 0.4256], ["Ga", 0.1667, 0.1667, 0.4256], ["Ga", 0.3333, 0.5, 0.4256], ["Ga", 0.5, 0.8333, 0.4256], ["Ga", 0.5, 0.3333, 0.4256], ["Ga", 0.6667, 0.6667, 0.4256], ["Ga", 0.8333, 1.0, 0.4256], ["Ga", 0.6667, 0.1667, 0.4256], ["Ga", 0.8333, 0.5, 0.4256], ["Ga", 0.0, 0.8333, 0.4256], ["Ga", 1.0, 0.3333, 0.4256], ["N", 0.0, 0.5, 0.4121], ["N", 0.1667, 0.8333, 0.4121], ["N", 0.0, 0.0, 0.4121], ["N", 0.1667, 0.3333, 0.4121], ["N", 0.3333, 0.6667, 0.4121], ["N", 0.3333, 0.1667, 0.4121], ["N", 0.5, 0.5, 0.4121], ["N", 0.6667, 0.8333, 0.4121], ["N", 0.5, 0.0, 0.4121], ["N", 0.6667, 0.3333, 0.4121], ["N", 0.8333, 0.6667, 0.4121], ["N", 0.8333, 0.1667, 0.4121], ["Ga", 0.0, 0.5, 0.371], ["Ga", 0.1667, 0.8333, 0.371], ["Ga", 0.0, 0.0, 0.371], ["Ga", 0.1667, 0.3333, 0.371], ["Ga", 0.3333, 0.6667, 0.371], ["Ga", 0.3333, 0.1667, 0.371], ["Ga", 0.5, 0.5, 0.371], ["Ga", 0.6667, 0.8333, 0.371], ["Ga", 0.5, 0.0, 0.371], ["Ga", 0.6667, 0.3333, 0.371], ["Ga", 0.8333, 0.6667, 0.371], ["Ga", 0.8333, 0.1667, 0.371], ["N", 0.1667, 0.6667, 0.3576], ["N", 0.3333, 1.0, 0.3576], ["N", 0.1667, 0.1667, 0.3576], ["N", 0.3333, 0.5, 0.3576], ["N", 0.5, 0.8333, 0.3576], ["N", 0.5, 0.3333, 0.3576], ["N", 0.6667, 0.6667, 0.3576], ["N", 0.8333, 1.0, 0.3576], ["N", 0.6667, 0.1667, 0.3576], ["N", 0.8333, 0.5, 0.3576], ["N", 0.0, 0.8333, 0.3576], ["N", 1.0, 0.3333, 0.3576], ["H", 0.3333, 1.0, 0.3362], ["H", 0.1667, 0.1667, 0.3362], ["H", 0.3333, 0.5, 0.3362], ["H", 0.5, 0.8333, 0.3362], ["H", 0.6667, 0.6667, 0.3362], ["H", 0.6667, 0.1667, 0.3362], ["H", 0.8333, 0.5, 0.3362], ["H", 0.0, 0.8333, 0.3362], ["H", 1.0, 0.3333, 0.3362], ["Ga", 0.0017, 0.4981, 0.9985], ["Ga", 0.172, 0.8344, 0.9951], ["Ga", 0.9989, 0.0016, 0.0069], ["Ga", 0.1616, 0.3348, 0.0004], ["Ga", 0.3364, 0.666, 0.9988], ["Ga", 0.33, 0.1651, 0.999], ["Ga", 0.4944, 0.4971, 0.9976], ["Ga", 0.6674, 0.8384, 0.9984], ["Ga", 0.4997, 0.002, 0.9994], ["Ga", 0.6638, 0.3291, 0.0069], ["Ga", 0.831, 0.6673, 0.0065], ["Ga", 0.8325, 0.1678, 0.9995], ["N", 0.1666, 0.6669, 0.0122], ["N", 0.3313, 0.0007, 0.0129], ["N", 0.1666, 0.168, 0.0138], ["N", 0.3324, 0.4982, 0.0135], ["N", 0.5007, 0.8355, 0.013], ["N", 0.4977, 0.3332, 0.0127], ["N", 0.6627, 0.6658, 0.0122], ["N", 0.832, 0.999, 0.0144], ["N", 0.6648, 0.1653, 0.0151], ["N", 0.833, 0.4997, 0.0125], ["N", 0.0018, 0.833, 0.0123], ["N", 0.997, 0.3342, 0.0144], ["Ga", 0.1677, 0.6672, 0.0534], ["Ga", 0.3332, 0.9997, 0.0537], ["Ga", 0.1686, 0.1689, 0.0553], ["Ga", 0.333, 0.5005, 0.0543], ["Ga", 0.4993, 0.8334, 0.054], ["Ga", 0.4977, 0.3334, 0.0549], ["Ga", 0.6637, 0.6666, 0.0546], ["Ga", 0.8314, 0.9999, 0.0554], ["Ga", 0.6661, 0.1641, 0.0557], ["Ga", 0.8353, 0.4995, 0.0558], ["Ga", 0.0031, 0.8339, 0.0555], ["Ga", 0.9998, 0.3335, 0.0547], ["N", 0.0, 0.5, 0.068], ["N", 0.1667, 0.8333, 0.068], ["N", 0.0, 0.0, 0.068], ["N", 0.1667, 0.3333, 0.068], ["N", 0.3333, 0.6667, 0.068], ["N", 0.3333, 0.1667, 0.068], ["N", 0.5, 0.5, 0.068], ["N", 0.6667, 0.8333, 0.068], ["N", 0.5, 0.0, 0.068], ["N", 0.6667, 0.3333, 0.068], ["N", 0.8333, 0.6667, 0.068], ["N", 0.8333, 0.1667, 0.068], ["Ga", 0.0, 0.5, 0.1091], ["Ga", 0.1667, 0.8333, 0.1091], ["Ga", 0.0, 0.0, 0.1091], ["Ga", 0.1667, 0.3333, 0.1091], ["Ga", 0.3333, 0.6667, 0.1091], ["Ga", 0.3333, 0.1667, 0.1091], ["Ga", 0.5, 0.5, 0.1091], ["Ga", 0.6667, 0.8333, 0.1091], ["Ga", 0.5, 0.0, 0.1091], ["Ga", 0.6667, 0.3333, 0.1091], ["Ga", 0.8333, 0.6667, 0.1091], ["Ga", 0.8333, 0.1667, 0.1091], ["N", 0.1667, 0.6667, 0.1225], ["N", 0.3333, 1.0, 0.1225], ["N", 0.1667, 0.1667, 0.1225], ["N", 0.3333, 0.5, 0.1225], ["N", 0.5, 0.8333, 0.1225], ["N", 0.5, 0.3333, 0.1225], ["N", 0.6667, 0.6667, 0.1225], ["N", 0.8333, 1.0, 0.1225], ["N", 0.6667, 0.1667, 0.1225], ["N", 0.8333, 0.5, 0.1225], ["N", 0.0, 0.8333, 0.1225], ["N", 1.0, 0.3333, 0.1225], ["Ga", 0.1667, 0.6667, 0.1636], ["Ga", 0.3333, 1.0, 0.1636], ["Ga", 0.1667, 0.1667, 0.1636], ["Ga", 0.3333, 0.5, 0.1636], ["Ga", 0.5, 0.8333, 0.1636], ["Ga", 0.5, 0.3333, 0.1636], ["Ga", 0.6667, 0.6667, 0.1636], ["Ga", 0.8333, 1.0, 0.1636], ["Ga", 0.6667, 0.1667, 0.1636], ["Ga", 0.8333, 0.5, 0.1636], ["Ga", 0.0, 0.8333, 0.1636], ["Ga", 1.0, 0.3333, 0.1636], ["N", 0.0, 0.5, 0.1771], ["N", 0.1667, 0.8333, 0.1771], ["N", 0.0, 0.0, 0.1771], ["N", 0.1667, 0.3333, 0.1771], ["N", 0.3333, 0.6667, 0.1771], ["N", 0.3333, 0.1667, 0.1771], ["N", 0.5, 0.5, 0.1771], ["N", 0.6667, 0.8333, 0.1771], ["N", 0.5, 0.0, 0.1771], ["N", 0.6667, 0.3333, 0.1771], ["N", 0.8333, 0.6667, 0.1771], ["N", 0.8333, 0.1667, 0.1771], ["Ga", 0.0, 0.5, 0.2182], ["Ga", 0.1667, 0.8333, 0.2182], ["Ga", 0.0, 0.0, 0.2182], ["Ga", 0.1667, 0.3333, 0.2182], ["Ga", 0.3333, 0.6667, 0.2182], ["Ga", 0.3333, 0.1667, 0.2182], ["Ga", 0.5, 0.5, 0.2182], ["Ga", 0.6667, 0.8333, 0.2182], ["Ga", 0.5, 0.0, 0.2182], ["Ga", 0.6667, 0.3333, 0.2182], ["Ga", 0.8333, 0.6667, 0.2182], ["Ga", 0.8333, 0.1667, 0.2182], ["N", 0.1667, 0.6667, 0.2316], ["N", 0.3333, 1.0, 0.2316], ["N", 0.1667, 0.1667, 0.2316], ["N", 0.3333, 0.5, 0.2316], ["N", 0.5, 0.8333, 0.2316], ["N", 0.5, 0.3333, 0.2316], ["N", 0.6667, 0.6667, 0.2316], ["N", 0.8333, 1.0, 0.2316], ["N", 0.6667, 0.1667, 0.2316], ["N", 0.8333, 0.5, 0.2316], ["N", 0.0, 0.8333, 0.2316], ["N", 1.0, 0.3333, 0.2316], ["H", 0.3333, 1.0, 0.253], ["H", 0.1667, 0.1667, 0.253], ["H", 0.3333, 0.5, 0.253], ["H", 0.5, 0.8333, 0.253], ["H", 0.6667, 0.6667, 0.253], ["H", 0.6667, 0.1667, 0.253], ["H", 0.8333, 0.5, 0.253], ["H", 0.0, 0.8333, 0.253], ["H", 1.0, 0.3333, 0.253], ["O", 0.1574, 0.3718, 0.7874], ["N", 0.5238, 0.2958, 0.8541], ["N", 0.4877, 0.6757, 0.6752], ["N", 0.0036, 0.6721, 0.6782], ["Y", 0.9728, 0.1823, 0.8695], ["O", 0.7163, 0.4514, 0.7884], ["Y", 0.6468, 0.1669, 0.8733], ["Sc", 0.6631, 0.6844, 0.654], ["O", 0.0221, 0.5444, 0.7935], ["O", 0.4813, 0.4866, 0.9594], ["O", 0.4141, 0.4816, 0.901], ["O", 0.4829, 0.9952, 0.6274], ["O", 0.0036, 0.4977, 0.9597], ["O", 0.1917, 0.6724, 0.7255], ["Sc", 0.844, 0.5149, 0.6521], ["O", 0.673, 0.6556, 0.7538], ["Sc", 0.164, 0.1662, 0.6515], ["Y", 0.2051, 0.5666, 0.7646], ["N", 0.3223, 0.1604, 0.6293], ["O", 0.9995, 0.1705, 0.6778], ["O", 0.5142, 0.6269, 0.843], ["O", 0.6805, 0.5151, 0.6762], ["O", 0.3421, 0.53, 0.7327], ["Sc", 0.4685, 0.7794, 0.8222], ["Y", 0.1759, 0.7521, 0.8184], ["O", 0.0589, 0.0907, 0.7932], ["O", 0.1366, 0.3715, 0.8429], ["Sc", 0.6607, 0.0092, 0.9385], ["Sc", 0.177, 0.348, 0.7102], ["Y", 0.7469, 0.0873, 0.7125], ["Y", 0.2973, 0.3262, 0.9355], ["N", 0.8439, 0.8467, 0.6784], ["O", 0.8481, 0.1757, 0.6271], ["Sc", 0.0212, 0.2003, 0.7622], ["O", 0.3106, 0.336, 0.676], ["O", 0.1424, 0.3202, 0.9624], ["Sc", 0.502, 0.8362, 0.6498], ["N", 0.3923, 0.0608, 0.8986], ["O", 0.3236, 0.6682, 0.628], ["Sc", 0.9992, 0.5011, 0.7089], ["Y", 0.5798, 0.5235, 0.8732], ["O", 0.1249, 0.3167, 0.9038], ["N", 0.3416, 0.7788, 0.7887], ["O", 0.3298, 0.8299, 0.6766], ["N", 0.8134, 0.1564, 0.9621], ["O", 0.1605, 0.1458, 0.8502], ["O", 0.8775, 0.2075, 0.7881], ["O", 0.1938, 0.6364, 0.9029], ["Sc", 0.4616, 0.9646, 0.762], ["O", 0.8477, 0.9771, 0.8488], ["O", 0.3188, 0.1701, 0.9602], ["N", 0.0027, 0.8424, 0.7343], ["O", 0.0006, 0.0031, 0.6284], ["Y", 0.9084, 0.6603, 0.7748], ["N", 0.8469, 0.5072, 0.733], ["Sc", 0.1797, 0.6625, 0.9437], ["Y", 0.6672, 0.1756, 0.6475], ["Y", 0.6633, 0.3422, 0.7077], ["Y", 0.5338, 0.2744, 0.8076], ["N", 0.7857, 0.1138, 0.9005], ["O", 0.4956, 0.5184, 0.6277], ["Y", 0.0089, 0.9375, 0.8284], ["Sc", 0.3272, 0.1582, 0.7122], ["O", 0.51, 0.029, 0.9611], ["O", 0.2925, 0.6913, 0.8477], ["O", 0.4448, 0.4343, 0.7925], ["Sc", 0.996, 0.3338, 0.6533], ["Y", 0.531, 0.6795, 0.9325], ["Y", 0.3455, 0.8453, 0.8832], ["N", 0.1707, 0.0056, 0.6808], ["O", 0.6736, 0.3573, 0.6264], ["N", 0.6503, 0.849, 0.7976], ["N", 0.3167, 0.0038, 0.7383], ["N", 0.5528, 0.8832, 0.7332], ["O", 0.689, 0.7191, 0.8958], ["N", 0.1852, 0.8398, 0.9562], ["O", 0.4953, 0.1773, 0.677], ["O", 0.1591, 0.4946, 0.6765], ["Sc", 0.4014, 0.724, 0.7093], ["O", 0.8502, 0.7149, 0.8173], ["Sc", 0.6902, 0.8521, 0.7565], ["Y", 0.2574, 0.5127, 0.877], ["O", 0.8628, 0.021, 0.7388], ["Sc", 0.1648, 0.6748, 0.6535], ["Sc", 0.1698, 0.8395, 0.7128], ["O", 0.596, 0.1197, 0.7919], ["Sc", 0.2312, 0.2699, 0.8121], ["N", 0.1667, 0.1777, 0.7324], ["Sc", 0.1768, 0.0204, 0.767], ["Sc", 0.9959, 0.3673, 0.8168], ["Sc", 0.6823, 0.8887, 0.8799], ["Sc", 0.9994, 0.8373, 0.6543], ["O", 0.0032, 0.5045, 0.6286], ["N", 0.6693, 0.8393, 0.6287], ["N", 0.0207, 0.3541, 0.7338], ["Sc", 0.8317, 0.9952, 0.651], ["O", 0.6681, 0.0071, 0.6713], ["O", 0.8362, 0.6749, 0.6288], ["Y", 0.4911, 0.3452, 0.6506], ["N", 0.8295, 0.2429, 0.8426], ["Y", 0.6402, 0.6373, 0.8063], ["Y", 0.7967, 0.3284, 0.7665], ["Y", 0.9677, 0.3053, 0.936], ["Sc", 0.0031, 0.0021, 0.7101], ["Sc", 0.4731, 0.4746, 0.7515], ["O", 0.0915, 0.8517, 0.7916], ["O", 0.6575, 0.1861, 0.7353], ["Sc", 0.3328, 0.5141, 0.6528], ["O", 0.1615, 0.3361, 0.6286], ["N", 0.8339, 0.3425, 0.6768], ["Sc", 0.3268, 0.0048, 0.6534], ["N", 0.5201, 0.8456, 0.9068], ["O", 0.6705, 0.8461, 0.9603], ["O", 0.3425, 0.6562, 0.9603], ["O", 0.486, 0.3438, 0.7268], ["O", 0.2077, 0.914, 0.8494], ["Sc", 0.3205, 0.1173, 0.8641], ["Y", 0.818, 0.6772, 0.7116], ["Sc", 0.3481, 0.0226, 0.9413], ["O", 0.564, 0.9576, 0.8488], ["O", 0.1659, 0.8342, 0.6292], ["O", 0.3151, 0.1512, 0.7976], ["Sc", 0.7307, 0.0657, 0.8162]]}, "structure_after_r2scan": {"lattice_angstrom": [[9.567, 5.524, 0.0], [-9.567, 5.524, 0.0], [0.0, 0.0, 47.62]], "sites_fractional": [["Ga", 0.0011, 0.5006, 0.5893], ["Ga", 0.1673, 0.8344, 0.5898], ["Ga", 0.0007, 0.0005, 0.5891], ["Ga", 0.1663, 0.3325, 0.5894], ["Ga", 0.3325, 0.6668, 0.5889], ["Ga", 0.3312, 0.1649, 0.5906], ["Ga", 0.5003, 0.5033, 0.5886], ["Ga", 0.6675, 0.8332, 0.5902], ["Ga", 0.4954, 0.9968, 0.5882], ["Ga", 0.6673, 0.3379, 0.5877], ["Ga", 0.8334, 0.6683, 0.5898], ["Ga", 0.8368, 0.1665, 0.588], ["N", 0.1662, 0.6676, 0.576], ["N", 0.3313, 0.9993, 0.5754], ["N", 0.1661, 0.1671, 0.5757], ["N", 0.3319, 0.5, 0.5759], ["N", 0.4995, 0.8324, 0.5756], ["N", 0.4983, 0.3343, 0.5759], ["N", 0.6679, 0.6669, 0.5755], ["N", 0.8345, 0.9998, 0.5754], ["N", 0.6666, 0.1669, 0.5766], ["N", 0.8362, 0.503, 0.5757], ["N", 0.0008, 0.8337, 0.5763], ["N", 0.0014, 0.3353, 0.5756], ["Ga", 0.1667, 0.6671, 0.535], ["Ga", 0.3327, 1.0, 0.5348], ["Ga", 0.1667, 0.1667, 0.535], ["Ga", 0.333, 0.4999, 0.5348], ["Ga", 0.5002, 0.833, 0.5348], ["Ga", 0.499, 0.3332, 0.5349], ["Ga", 0.6671, 0.6669, 0.5349], ["Ga", 0.8335, 0.9995, 0.5347], ["Ga", 0.6666, 0.1665, 0.5349], ["Ga", 0.8342, 0.5011, 0.5348], ["Ga", 0.0002, 0.8334, 0.5351], ["Ga", 0.0007, 0.334, 0.5347], ["N", 0.0, 0.5, 0.5212], ["N", 0.1667, 0.8333, 0.5212], ["N", 0.0, 0.0, 0.5212], ["N", 0.1667, 0.3333, 0.5212], ["N", 0.3333, 0.6667, 0.5212], ["N", 0.3333, 0.1667, 0.5212], ["N", 0.5, 0.5, 0.5212], ["N", 0.6667, 0.8333, 0.5212], ["N", 0.5, 0.0, 0.5212], ["N", 0.6667, 0.3333, 0.5212], ["N", 0.8333, 0.6667, 0.5212], ["N", 0.8333, 0.1667, 0.5212], ["Ga", 0.0, 0.5, 0.4801], ["Ga", 0.1667, 0.8333, 0.4801], ["Ga", 0.0, 0.0, 0.4801], ["Ga", 0.1667, 0.3333, 0.4801], ["Ga", 0.3333, 0.6667, 0.4801], ["Ga", 0.3333, 0.1667, 0.4801], ["Ga", 0.5, 0.5, 0.4801], ["Ga", 0.6667, 0.8333, 0.4801], ["Ga", 0.5, 0.0, 0.4801], ["Ga", 0.6667, 0.3333, 0.4801], ["Ga", 0.8333, 0.6667, 0.4801], ["Ga", 0.8333, 0.1667, 0.4801], ["N", 0.1667, 0.6667, 0.4667], ["N", 0.3333, 1.0, 0.4667], ["N", 0.1667, 0.1667, 0.4667], ["N", 0.3333, 0.5, 0.4667], ["N", 0.5, 0.8333, 0.4667], ["N", 0.5, 0.3333, 0.4667], ["N", 0.6667, 0.6667, 0.4667], ["N", 0.8333, 1.0, 0.4667], ["N", 0.6667, 0.1667, 0.4667], ["N", 0.8333, 0.5, 0.4667], ["N", 0.0, 0.8333, 0.4667], ["N", 1.0, 0.3333, 0.4667], ["Ga", 0.1667, 0.6667, 0.4256], ["Ga", 0.3333, 1.0, 0.4256], ["Ga", 0.1667, 0.1667, 0.4256], ["Ga", 0.3333, 0.5, 0.4256], ["Ga", 0.5, 0.8333, 0.4256], ["Ga", 0.5, 0.3333, 0.4256], ["Ga", 0.6667, 0.6667, 0.4256], ["Ga", 0.8333, 1.0, 0.4256], ["Ga", 0.6667, 0.1667, 0.4256], ["Ga", 0.8333, 0.5, 0.4256], ["Ga", 0.0, 0.8333, 0.4256], ["Ga", 1.0, 0.3333, 0.4256], ["N", 0.0, 0.5, 0.4121], ["N", 0.1667, 0.8333, 0.4121], ["N", 0.0, 0.0, 0.4121], ["N", 0.1667, 0.3333, 0.4121], ["N", 0.3333, 0.6667, 0.4121], ["N", 0.3333, 0.1667, 0.4121], ["N", 0.5, 0.5, 0.4121], ["N", 0.6667, 0.8333, 0.4121], ["N", 0.5, 0.0, 0.4121], ["N", 0.6667, 0.3333, 0.4121], ["N", 0.8333, 0.6667, 0.4121], ["N", 0.8333, 0.1667, 0.4121], ["Ga", 0.0, 0.5, 0.371], ["Ga", 0.1667, 0.8333, 0.371], ["Ga", 0.0, 0.0, 0.371], ["Ga", 0.1667, 0.3333, 0.371], ["Ga", 0.3333, 0.6667, 0.371], ["Ga", 0.3333, 0.1667, 0.371], ["Ga", 0.5, 0.5, 0.371], ["Ga", 0.6667, 0.8333, 0.371], ["Ga", 0.5, 0.0, 0.371], ["Ga", 0.6667, 0.3333, 0.371], ["Ga", 0.8333, 0.6667, 0.371], ["Ga", 0.8333, 0.1667, 0.371], ["N", 0.1667, 0.6667, 0.3576], ["N", 0.3333, 1.0, 0.3576], ["N", 0.1667, 0.1667, 0.3576], ["N", 0.3333, 0.5, 0.3576], ["N", 0.5, 0.8333, 0.3576], ["N", 0.5, 0.3333, 0.3576], ["N", 0.6667, 0.6667, 0.3576], ["N", 0.8333, 1.0, 0.3576], ["N", 0.6667, 0.1667, 0.3576], ["N", 0.8333, 0.5, 0.3576], ["N", 0.0, 0.8333, 0.3576], ["N", 1.0, 0.3333, 0.3576], ["H", 0.3333, 1.0, 0.3362], ["H", 0.1667, 0.1667, 0.3362], ["H", 0.3333, 0.5, 0.3362], ["H", 0.5, 0.8333, 0.3362], ["H", 0.6667, 0.6667, 0.3362], ["H", 0.6667, 0.1667, 0.3362], ["H", 0.8333, 0.5, 0.3362], ["H", 0.0, 0.8333, 0.3362], ["H", 1.0, 0.3333, 0.3362], ["Ga", 0.0041, 0.4976, 0.9979], ["Ga", 0.1735, 0.8338, 0.9951], ["Ga", 0.9998, 0.002, 0.0061], ["Ga", 0.1635, 0.334, 0.9997], ["Ga", 0.3374, 0.6656, 0.9984], ["Ga", 0.3317, 0.1648, 0.9989], ["Ga", 0.4953, 0.4972, 0.9972], ["Ga", 0.6681, 0.8387, 0.998], ["Ga", 0.501, 0.0014, 0.9991], ["Ga", 0.6648, 0.3284, 0.0059], ["Ga", 0.8321, 0.6674, 0.0058], ["Ga", 0.8336, 0.168, 0.9992], ["N", 0.1677, 0.6661, 0.0124], ["N", 0.3331, 0.0007, 0.013], ["N", 0.1677, 0.1674, 0.0138], ["N", 0.3334, 0.4977, 0.0134], ["N", 0.5014, 0.8348, 0.013], ["N", 0.4996, 0.3336, 0.0128], ["N", 0.664, 0.666, 0.0123], ["N", 0.833, 0.9987, 0.0144], ["N", 0.6655, 0.1652, 0.0151], ["N", 0.8345, 0.4997, 0.0122], ["N", 0.0025, 0.8333, 0.0124], ["N", 0.9995, 0.3343, 0.0143], ["Ga", 0.1677, 0.6669, 0.0531], ["Ga", 0.3335, 0.9997, 0.0535], ["Ga", 0.1686, 0.1689, 0.0549], ["Ga", 0.3329, 0.5003, 0.0538], ["Ga", 0.4992, 0.8333, 0.0537], ["Ga", 0.4982, 0.3335, 0.0544], ["Ga", 0.6636, 0.6667, 0.0542], ["Ga", 0.8315, 0.9998, 0.055], ["Ga", 0.666, 0.1643, 0.0553], ["Ga", 0.8354, 0.4994, 0.0552], ["Ga", 0.0031, 0.834, 0.055], ["Ga", 0.0003, 0.3337, 0.0542], ["N", 0.0, 0.5, 0.068], ["N", 0.1667, 0.8333, 0.068], ["N", 0.0, 0.0, 0.068], ["N", 0.1667, 0.3333, 0.068], ["N", 0.3333, 0.6667, 0.068], ["N", 0.3333, 0.1667, 0.068], ["N", 0.5, 0.5, 0.068], ["N", 0.6667, 0.8333, 0.068], ["N", 0.5, 0.0, 0.068], ["N", 0.6667, 0.3333, 0.068], ["N", 0.8333, 0.6667, 0.068], ["N", 0.8333, 0.1667, 0.068], ["Ga", 0.0, 0.5, 0.1091], ["Ga", 0.1667, 0.8333, 0.1091], ["Ga", 0.0, 0.0, 0.1091], ["Ga", 0.1667, 0.3333, 0.1091], ["Ga", 0.3333, 0.6667, 0.1091], ["Ga", 0.3333, 0.1667, 0.1091], ["Ga", 0.5, 0.5, 0.1091], ["Ga", 0.6667, 0.8333, 0.1091], ["Ga", 0.5, 0.0, 0.1091], ["Ga", 0.6667, 0.3333, 0.1091], ["Ga", 0.8333, 0.6667, 0.1091], ["Ga", 0.8333, 0.1667, 0.1091], ["N", 0.1667, 0.6667, 0.1225], ["N", 0.3333, 1.0, 0.1225], ["N", 0.1667, 0.1667, 0.1225], ["N", 0.3333, 0.5, 0.1225], ["N", 0.5, 0.8333, 0.1225], ["N", 0.5, 0.3333, 0.1225], ["N", 0.6667, 0.6667, 0.1225], ["N", 0.8333, 1.0, 0.1225], ["N", 0.6667, 0.1667, 0.1225], ["N", 0.8333, 0.5, 0.1225], ["N", 0.0, 0.8333, 0.1225], ["N", 1.0, 0.3333, 0.1225], ["Ga", 0.1667, 0.6667, 0.1636], ["Ga", 0.3333, 1.0, 0.1636], ["Ga", 0.1667, 0.1667, 0.1636], ["Ga", 0.3333, 0.5, 0.1636], ["Ga", 0.5, 0.8333, 0.1636], ["Ga", 0.5, 0.3333, 0.1636], ["Ga", 0.6667, 0.6667, 0.1636], ["Ga", 0.8333, 1.0, 0.1636], ["Ga", 0.6667, 0.1667, 0.1636], ["Ga", 0.8333, 0.5, 0.1636], ["Ga", 0.0, 0.8333, 0.1636], ["Ga", 1.0, 0.3333, 0.1636], ["N", 0.0, 0.5, 0.1771], ["N", 0.1667, 0.8333, 0.1771], ["N", 0.0, 0.0, 0.1771], ["N", 0.1667, 0.3333, 0.1771], ["N", 0.3333, 0.6667, 0.1771], ["N", 0.3333, 0.1667, 0.1771], ["N", 0.5, 0.5, 0.1771], ["N", 0.6667, 0.8333, 0.1771], ["N", 0.5, 0.0, 0.1771], ["N", 0.6667, 0.3333, 0.1771], ["N", 0.8333, 0.6667, 0.1771], ["N", 0.8333, 0.1667, 0.1771], ["Ga", 0.0, 0.5, 0.2182], ["Ga", 0.1667, 0.8333, 0.2182], ["Ga", 0.0, 0.0, 0.2182], ["Ga", 0.1667, 0.3333, 0.2182], ["Ga", 0.3333, 0.6667, 0.2182], ["Ga", 0.3333, 0.1667, 0.2182], ["Ga", 0.5, 0.5, 0.2182], ["Ga", 0.6667, 0.8333, 0.2182], ["Ga", 0.5, 0.0, 0.2182], ["Ga", 0.6667, 0.3333, 0.2182], ["Ga", 0.8333, 0.6667, 0.2182], ["Ga", 0.8333, 0.1667, 0.2182], ["N", 0.1667, 0.6667, 0.2316], ["N", 0.3333, 1.0, 0.2316], ["N", 0.1667, 0.1667, 0.2316], ["N", 0.3333, 0.5, 0.2316], ["N", 0.5, 0.8333, 0.2316], ["N", 0.5, 0.3333, 0.2316], ["N", 0.6667, 0.6667, 0.2316], ["N", 0.8333, 1.0, 0.2316], ["N", 0.6667, 0.1667, 0.2316], ["N", 0.8333, 0.5, 0.2316], ["N", 0.0, 0.8333, 0.2316], ["N", 1.0, 0.3333, 0.2316], ["H", 0.3333, 1.0, 0.253], ["H", 0.1667, 0.1667, 0.253], ["H", 0.3333, 0.5, 0.253], ["H", 0.5, 0.8333, 0.253], ["H", 0.6667, 0.6667, 0.253], ["H", 0.6667, 0.1667, 0.253], ["H", 0.8333, 0.5, 0.253], ["H", 0.0, 0.8333, 0.253], ["H", 1.0, 0.3333, 0.253], ["O", 0.1649, 0.3705, 0.7872], ["N", 0.5347, 0.2954, 0.8547], ["N", 0.4883, 0.6693, 0.6753], ["N", 0.0054, 0.6666, 0.6784], ["Y", 0.9848, 0.1831, 0.8693], ["O", 0.724, 0.4503, 0.7889], ["Y", 0.662, 0.1745, 0.8717], ["Sc", 0.665, 0.6796, 0.6547], ["O", 0.0311, 0.5437, 0.7938], ["O", 0.4856, 0.4873, 0.9593], ["O", 0.4232, 0.4844, 0.9009], ["O", 0.4836, 0.9895, 0.6274], ["O", 0.0079, 0.4948, 0.9594], ["O", 0.1924, 0.6671, 0.7261], ["Sc", 0.8445, 0.5095, 0.6527], ["O", 0.6729, 0.6511, 0.7539], ["Sc", 0.1649, 0.1607, 0.6519], ["Y", 0.2131, 0.5666, 0.7649], ["N", 0.3245, 0.1567, 0.6296], ["O", 0.9983, 0.164, 0.6781], ["O", 0.5199, 0.6234, 0.8429], ["O", 0.6831, 0.51, 0.6766], ["O", 0.3443, 0.5257, 0.7328], ["Sc", 0.4781, 0.7799, 0.8219], ["Y", 0.1865, 0.7534, 0.818], ["O", 0.0667, 0.0898, 0.7935], ["O", 0.1482, 0.3703, 0.8427], ["Sc", 0.6631, 0.01, 0.9377], ["Sc", 0.1805, 0.3444, 0.7104], ["Y", 0.7641, 0.0947, 0.7118], ["Y", 0.3037, 0.3258, 0.9343], ["N", 0.8451, 0.8415, 0.6787], ["O", 0.8484, 0.1709, 0.6272], ["Sc", 0.0261, 0.1964, 0.7624], ["O", 0.3106, 0.3304, 0.676], ["O", 0.1467, 0.3149, 0.962], ["Sc", 0.5035, 0.8322, 0.6506], ["N", 0.3876, 0.0575, 0.8995], ["O", 0.3252, 0.6641, 0.6282], ["Sc", 0.002, 0.4956, 0.7095], ["Y", 0.5899, 0.525, 0.8728], ["O", 0.1348, 0.3192, 0.9038], ["N", 0.3519, 0.7783, 0.7886], ["O", 0.3308, 0.8249, 0.6769], ["N", 0.8154, 0.1581, 0.962], ["O", 0.1657, 0.1422, 0.8509], ["O", 0.8858, 0.206, 0.7889], ["O", 0.2035, 0.6395, 0.9025], ["Sc", 0.4747, 0.9695, 0.7611], ["O", 0.8553, 0.9798, 0.8485], ["O", 0.3241, 0.1712, 0.9606], ["N", 0.0062, 0.837, 0.7346], ["O", 0.0018, 0.9988, 0.6285], ["Y", 0.9153, 0.6562, 0.7752], ["N", 0.8484, 0.5009, 0.7334], ["Sc", 0.1811, 0.6615, 0.9429], ["Y", 0.667, 0.1697, 0.6481], ["Y", 0.6646, 0.335, 0.7086], ["Y", 0.54, 0.2731, 0.8076], ["N", 0.7957, 0.1155, 0.901], ["O", 0.4966, 0.5133, 0.6279], ["Y", 0.0152, 0.9348, 0.8282], ["Sc", 0.3306, 0.1551, 0.7123], ["O", 0.511, 0.028, 0.9612], ["O", 0.3023, 0.6933, 0.8477], ["O", 0.4504, 0.4275, 0.7925], ["Sc", 0.9969, 0.3282, 0.6536], ["Y", 0.5367, 0.6804, 0.9312], ["Y", 0.3549, 0.8495, 0.8826], ["N", 0.1723, 0.0012, 0.6807], ["O", 0.6744, 0.3527, 0.6267], ["N", 0.6609, 0.8494, 0.7977], ["N", 0.3228, 0.0019, 0.7383], ["N", 0.5568, 0.8791, 0.733], ["O", 0.6937, 0.7207, 0.8959], ["N", 0.1841, 0.8367, 0.9566], ["O", 0.4961, 0.1721, 0.6771], ["O", 0.1597, 0.4894, 0.6766], ["Sc", 0.4028, 0.7197, 0.7097], ["O", 0.8549, 0.7118, 0.8182], ["Sc", 0.6945, 0.8491, 0.7561], ["Y", 0.2682, 0.5156, 0.8759], ["O", 0.8682, 0.0176, 0.7389], ["Sc", 0.1661, 0.6692, 0.6539], ["Sc", 0.1741, 0.8352, 0.7133], ["O", 0.6059, 0.121, 0.7925], ["Sc", 0.2376, 0.2683, 0.8122], ["N", 0.1714, 0.1745, 0.7328], ["Sc", 0.1846, 0.0188, 0.7677], ["Sc", 0.007, 0.368, 0.8165], ["Sc", 0.6907, 0.893, 0.8796], ["Sc", 0.0008, 0.8318, 0.6546], ["O", 0.0037, 0.4992, 0.6289], ["N", 0.6697, 0.8342, 0.629], ["N", 0.0189, 0.3445, 0.7335], ["Sc", 0.833, 0.9901, 0.6515], ["O", 0.6706, 0.0028, 0.6717], ["O", 0.8374, 0.6697, 0.629], ["Y", 0.4929, 0.3419, 0.6517], ["N", 0.8431, 0.2454, 0.8431], ["Y", 0.6467, 0.634, 0.8057], ["Y", 0.801, 0.3234, 0.7671], ["Y", 0.9712, 0.3006, 0.935], ["Sc", 0.0063, 0.9964, 0.7108], ["Sc", 0.4753, 0.4706, 0.7515], ["O", 0.096, 0.8495, 0.7922], ["O", 0.6621, 0.1789, 0.7359], ["Sc", 0.3328, 0.5086, 0.6529], ["O", 0.1619, 0.3307, 0.6286], ["N", 0.8347, 0.335, 0.6773], ["Sc", 0.3285, 0.9999, 0.6539], ["N", 0.5283, 0.8484, 0.9071], ["O", 0.6729, 0.8456, 0.9603], ["O", 0.3427, 0.6549, 0.9604], ["O", 0.4895, 0.3408, 0.7268], ["O", 0.2206, 0.9136, 0.8493], ["Sc", 0.3276, 0.116, 0.8634], ["Y", 0.8201, 0.6715, 0.7124], ["Sc", 0.3477, 0.0212, 0.9413], ["O", 0.5757, 0.9593, 0.8492], ["O", 0.1671, 0.8294, 0.6294], ["O", 0.32, 0.1447, 0.7994], ["Sc", 0.7423, 0.0618, 0.8162]]}, "definitions": "The barrier for holes is the channel's valence edge less the insulator's, and that for electrons is the insulator's conduction edge less the channel's. By our own rule, the glass's valence edge passes over one filled level for every 20 anions, which in oxides usually puts it 0.2 to 0.7 eV under the highest, and with nitrogen can put it further. Its conduction edge passes over up to as many empty levels that are spread over fewer than ten atoms.", "run_times": ["r²SCAN and HSE06 on the channel's crystal (4 atoms): 11 s on 16 vCPUs (Intel Xeon).", "melt, quench and vibrations of the glass with PET-MAD, 6 runs (104 atoms): 1,626 to 2,167 s each on 4 vCPUs (AMD EPYC).", "r²SCAN relaxation of the glass in the DFT code, 6 runs (104 atoms): 159 to 746 s each on 16 vCPUs (Intel Xeon).", "levels of the glass in the DFT code, once with HSE06 and twice with dielectric-dependent PBE0, 6 runs (104 atoms): 358 to 598 s each on 16 vCPUs (Intel Xeon).", "melt and quench of the insulator on the channel with PET-MAD, 10 runs (291 atoms): 619 to 1,644 s each on 16 vCPUs (AMD EPYC, Intel Xeon).", "r²SCAN relaxation of the stack in the DFT code, 10 runs (381 atoms): 455 to 1,761 s each on 16 vCPUs (Intel Xeon)."]}